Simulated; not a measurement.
{"formula": "AcGaHfO5", "space_group": "C2/c", "property": "band gap", "method": {"name": "HSE06, without phonons or spin–orbit coupling, but for the values that name the coupling", "program": "dft", "known_error": "In our tests on crystals other than halides to which it gave 4 to 6 eV, HSE06 missed 14 measured band gaps by 0.4 eV on average, nearly always too narrow, and 28 edges of absorption by as much, either way."}, "notes": ["HSE06's band edges were sought on its k-mesh, at points where the ground state's bands lie at or near their edges, and where its own levels pointed to a narrower gap. So a place that symmetry doesn't fix is usually taken from those bands, and is only rough.", "The change that spin–orbit coupling makes to the gap is from HSE06 made self-consistent with it.", "Coordinates of k are in the reciprocal axes of the conventional cell."], "values": {"band_gap_eV": 5.54, "gap_type": "indirect", "valence_top_at": "near k = (0.29, 0, −0.22)", "conduction_bottom_at": "Γ", "least_direct_gap_eV": 5.58, "least_direct_gap_at": "Γ", "band_gap_with_spin_orbit_eV": 5.5, "gap_type_with_spin_orbit": "direct, or nearly so", "least_direct_gap_with_spin_orbit_eV": 5.5}, "structure": {"cell": {"a": 6.937, "b": 9.499, "c": 7.511, "beta": 111.66}, "sites": [["Ga", "4e", 0, 0.3168, 0.25], ["Ac", "4e", 0, 0.6663, 0.25], ["Hf", "4a", 0, 0, 0], ["O", "4e", 0, 0.9234, 0.25], ["O", "8f", 0.104, 0.2047, 0.1052], ["O", "8f", 0.1866, 0.4392, 0.4212]], "relaxed_in": "r²SCAN", "starting_structure": "a calculated one from the Alexandria database"}, "ground_state": {"method": "r²SCAN", "program": "dft", "energy_above_hull_meV_per_atom": 14, "band_gap_eV": 4.54, "band_gap_with_spin_orbit_eV": 4.51, "magnetic_order": "none"}, "notes_on_the_results": {"notes": ["At their nearest, the two edges' k-points lie 0.28 Å⁻¹ apart."]}, "run_times": {"this_property": ["HSE06 single point with band energies, 2 runs (16 atoms): 12 s (18 k-points, bands at 1 k-point) and 13 s (24 k-points, bands at 4 k-points) on 16 vCPUs (AMD EPYC).", "HSE06+SOC single point with band energies (16 atoms, 18 k-points, bands at 1 k-point): 5.9 min on 32 vCPUs (Intel Xeon).", "Together these used 3.2 vCPU-hours."]}}